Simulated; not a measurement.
{"formula": "Ag6ClF5", "space_group": "C2/m", "property": "elastic stiffness", "method": {"name": "r²SCAN, from the stresses under strains of about 1% with the atoms relaxed, at 0 K", "program": "dft", "known_error": "In our tests of r²SCAN on semiconductors and insulators without moments, the bulk modulus was typically 6% from the measured one (167 crystals), and the shear modulus 4%, mostly too high (57). The strained cells have tetrahedra with Blöchl's correction."}, "notes": ["The constants are the independent ones, in Voigt's notation, with x along a and y in the plane of a and b.", "The remaining notes are on the crystal's structure and ground state.", "r²SCAN puts Cu's and Ag's filled d levels too high, so such a compound's gap is typically 1 to 2 eV too narrow, and can close."], "structure": {"cell": {"a": 5.568, "b": 11.22, "c": 6.437, "beta": 113.02}, "sites": [["Ag", "4i", 0.288, 0, 0.7547], ["Ag", "8j", 0.2238, 0.3219, 0.7323], ["Cl", "2a", 0, 0, 0], ["F", "2d", 0, 0.5, 0.5], ["F", "4g", 0, 0.3243, 0], ["F", "4h", 0, 0.1561, 0.5]], "relaxed_in": "r²SCAN", "starting_structure": "a calculated one from the Alexandria database"}, "values": {"bulk_modulus_GPa": null, "shear_modulus_GPa": null, "young_modulus_GPa": null, "poisson_ratio": null, "elastically_stable": false, "elastic_constants_GPa": {"C11": 61.0, "C12": 57.0, "C13": 57.8, "C22": 88.6, "C23": 73.4, "C33": 78.1, "C44": 5.1, "C55": 12.8, "C66": 5.9, "C15": -13.3, "C25": 1.4, "C35": -2.1, "C46": 8.9}, "density_g_per_cm3": 6.98}, "ground_state": {"method": "r²SCAN", "program": "dft", "energy_above_hull_meV_per_atom": 6, "magnetic_order": "none"}, "notes_on_the_results": {"notes": ["The crystal is mechanically unstable, and has no moduli: a strain in the proportions ε₄ = 1, ε₆ = −1 lowers its energy."]}, "run_times": {"this_property": ["r²SCAN relaxation in a fixed cell for the elastic constants, 9 runs (12 atoms, 1,584 k-points): from 16 s (1 step) to 2.0 min (6 steps) on 16 vCPUs (AMD EPYC), summing to 7.8 min.", "r²SCAN single point for the elastic constants (12 atoms, 1,584 k-points): 13 s on 16 vCPUs (AMD EPYC).", "Together these used 2.1 vCPU-hours."]}}